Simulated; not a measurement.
{"formula": "Rb3TaPo2S2", "space_group": "Fmm2", "property": "orbital make-up of the electronic states", "method": {"name": "r²SCAN+rVV10, with Löwdin's projections of the states", "program": "our DFT code", "known_error": "In our tests on 61 crystals, our DFT code and VASP agreed within 0.05 eV on a centre and 1 point on a share nine times in ten, but another choice of orbitals often changes a share by 10 to 60% of itself, and typically moves a centre by 0.1 eV, or by 0.3 for an early metal's d and 0.7 for a metal's p."}, "notes": ["Our DFT code projects the states on free atoms' orbitals, made orthogonal by Löwdin's method, and our own script averages over energy, so counts and shares are approximate.", "A shell's centre is the mean energy of the middle 80% of its filled states, over all its element's atoms, and its marks are the means around their 10% and 90% points. Its count includes its share of the bonds, so a formally empty shell has one too.", "Energies are from the valence-band top, and states are counted down to −17 eV. A shell may have gaps between its marks, so its centre is a mean and needn't be a level. Weight in a distant band can pull a mark far out, and the centre too.", "The shares of the highest filled and the lowest empty state are means over any states that are degenerate with them. Those within 0.3 eV can differ, since a flatter band nearby can outweigh that state.", "The rest of the states lies in shells that aren't named, such as most elements' outer s, or in no orbital, as between the atoms. Most metals' empty p shells aren't projected on, so their neighbours' counts and shares take in part of that weight.", "These states are calculated without spin–orbit coupling, which would split Po 6p, Rb 4p and Ta 5d.", "The remaining notes are on the crystal's structure and ground state.", "Nearly all the compounds of Po from which the hull is built are copies of like elements' compounds, so a missing competing phase is likelier than usual.", "Without spin–orbit coupling, the gap in r²SCAN+rVV10 of a compound of Pb, Bi or Po can be far wider than the real one, as it is in PbTe and Bi₂Te₃.", "With spin–orbit coupling a gap in r²SCAN+rVV10 is usually too narrow, so it needn't be nearer the real one than the gap without."], "structure": {"cell": {"a": 11.489, "b": 12.315, "c": 8.828}, "sites": [["Rb", "4a", 0, 0, 0], ["Rb", "8b", 0.25, 0.25, 0.1102], ["Ta", "4a", 0, 0, 0.5337], ["Po", "8c", 0, 0.1836, 0.3579], ["S", "8d", 0.1591, 0, 0.681]], "relaxed_in": "r²SCAN+rVV10", "starting_structure": "a guess, made by putting other elements into another crystal's structure, with its cell estimated from like compounds, by learned potentials and a fit to DFT's volumes"}, "values": {"filled_shells": {"Rb 4p": {"electrons_per_atom": 6.0, "centre_eV": -10.94, "lower_mark_eV": -11.3, "upper_mark_eV": -10.7}, "Ta 5d": {"electrons_per_atom": 3.6, "centre_eV": null, "lower_mark_eV": null, "upper_mark_eV": -1.3}, "Po 6p": {"electrons_per_atom": 4.8, "centre_eV": -1.13, "lower_mark_eV": -2.4, "upper_mark_eV": -0.4}, "S 3p": {"electrons_per_atom": 4.8, "centre_eV": -2.29, "lower_mark_eV": -3.2, "upper_mark_eV": -1.0}}, "shares_within_0.3_eV_of_the_valence_band_top_percent": {"Po 6p": 90, "S 3p": 5, "Ta 5d": 2, "the rest": 3}, "shares_within_0.3_eV_of_the_conduction_band_bottom_percent": {"Ta 5d": 61, "Po 6p": 9, "S 3p": 8, "the rest": 21}, "shares_of_the_highest_filled_state_percent": {"Po 6p": 92, "S 3p": 7, "the rest": 2}, "shares_of_the_lowest_empty_state_percent": {"Ta 5d": 64, "S 3p": 7, "Po 6p": 4, "the rest": 25}}, "ground_state": {"method": "r²SCAN+rVV10", "program": "our DFT code", "energy_above_hull_meV_per_atom": 80, "magnetic_order": "none"}, "notes_on_the_results": {"notes": ["Part of Ta 5d lies far down, among the s bands, which pull its lower mark down to −7.0 eV, and can pull its centre too, which comes out at −2.39 eV, so neither is given as a value.", "The highest energy at which Rb 4p holds most of the states is −10.53 eV, and the next band begins 7.05 eV above that."]}, "run_times": {"this_property": ["Our DFT code, r²SCAN+rVV10 single point with density of states (8 atoms, 4×4×4 k-mesh, 9×9×9 k-mesh for the density of states): 46 s on 16 vCPUs (Intel Xeon)."]}}